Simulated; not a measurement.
{"material": "TiN(001) on Y-ended YB₂(0001) (aluminium diboride structure)", "family": "metal films on ceramics with which they would react", "design": {"metal": "TiN(001)", "substrate": "YB2(0001):Y"}, "interface": "TiN(001) on Y-ended YB₂(0001) (aluminium diboride structure)", "metal_structure": "rock salt", "model": "A clean film on a clean face, at 0 K. It is strained to a common cell with at least six of its atoms to a layer, and never to a smaller one or a multiple of that, even where the two lattices match, so it usually meets the face at many different sites. The work of adhesion is the work to part them, or twice the metal's surface energy if that is less. The contact angle follows from it by the Young–Dupré equation.", "method": "r²SCAN+rVV10 with PAW at 450 eV, in the DFT code. The learned potential PET-MAD searched for the face's reconstruction and the film's placing, and DFT relaxed the lowest that it found, with the ceramic's lower half held and the film's outer layers rigid. There is no dipole correction. The metal's surface energy is for the film's own strain, by r²SCAN+rVV10, with its own PAW datasets and a smooth cutoff centred on 510 eV. The crystal was strained in the plane as the film is, and its planes' spacing was relaxed. A slab of eight such planes, with one cell in the plane and so no room to reconstruct, was relaxed, and counted from that crystal. With no strain that method gives 1.77 J/m², against 1.78 at 450 eV in the DFT code. Each material's crystal, the ceramic's surface energy and an insulator's band edges were calculated once beforehand, and aren't among this design's timed runs. The crystals and edges are from the DFT code, and a surface energy whose method isn't given above is from the DFT code.", "check_against_measurements": {"summary": "This method failed its check. On 45 pairs that would react, changes in the work of adhesion were 1.3 J/m² from those of liquid drops, mostly read at second hand, where 0.45 was allowed and predicting none gives 0.94. Under half of the large changes had the right sign. The drops' works were divided by 0.78, for temperature. A real drop lies on the products of its reaction, while this film lies on the unreacted crystal. The angle was not scored, and the height and any barrier are unchecked.", "properties": {}}, "warnings": ["This face's ending names its highest atoms, or an ionic crystal's highest cation, which needn't make up its whole outer plane.", "The film is perfectly ordered, and none of its elements is let gather at a face. Its contact angle is only formal."], "caution": "Some of these results are doubtful; see the notes after them.", "work_of_adhesion_J_per_m2": 2.18, "work_to_part_J_per_m2": 2.18, "work_to_part_before_sides_relax_J_per_m2": 2.29, "work_to_part_by_PET_MAD_J_per_m2": 1.29, "given_back_as_sides_relax_J_per_m2": {"film": 0.05, "ceramic": 0.06}, "contact_angle_degrees": 66, "metal_surface_energy_J_per_m2": 1.54, "ceramic_surface_energy_mean_of_both_faces_J_per_m2": 3.16, "first_layer_above_highest_ceramic_atom_angstrom": 2.56, "first_layer_to_nearest_ceramic_atom": {"N–B": {"least_angstrom": 4.34, "mean_angstrom": 4.57, "film_atoms": 8, "film_atoms_near_the_least": 6, "near_means_within_angstrom": 0.35}, "N–Y": {"least_angstrom": 2.52, "mean_angstrom": 2.62, "film_atoms": 8, "film_atoms_near_the_least": 8, "near_means_within_angstrom": 0.35}, "Ti–B": {"least_angstrom": 4.59, "mean_angstrom": 4.62, "film_atoms": 8, "film_atoms_near_the_least": 8, "near_means_within_angstrom": 0.35}, "Ti–Y": {"least_angstrom": 3.06, "mean_angstrom": 3.1, "film_atoms": 8, "film_atoms_near_the_least": 8, "near_means_within_angstrom": 0.35}}, "in_the_top_angstrom_of_a_cell_of_the_bare_face": "1 Y", "area_angstrom2": 65.8, "film_principal_strains": [-0.0351, -0.045], "angle_as_laid_between_film_shortest_in_plane_bond_and_face_shortest_repeat_degrees": 15.3, "k_mesh": [5, 2, 1], "crystals": ["YB₂ is indexed in P6/mmm, with a = 3.294 Å, c = 3.857 Å, as DFT relaxed it. It started from the Crystallography Open Database's entry 1510853, which PET-MAD relaxed first."], "structure_relaxed_by_PET_MAD": {"cell_angstrom": [[-4.942, 2.853, 0.0], [-3.294, -11.412, 0.0], [0.0, 0.0, 29.598]], "elements": ["B", "B", "B", "B", "B", "B", "B", "B", "B", "B", "B", "B", "B", "B", "Y", "Y", "Y", "Y", "Y", "Y", "Y", "B", "B", "B", "B", "B", "B", "B", "B", "B", "B", "B", "B", "B", "B", "Y", "Y", "Y", "Y", "Y", "Y", "Y", "B", "B", "B", "B", "B", "B", "B", "B", "B", "B", "B", "B", "B", "B", "Y", "Y", "Y", "Y", "Y", "Y", "Y", "Ti", "Ti", "Ti", "Ti", "Ti", "Ti", "Ti", "Ti", "N", "N", "N", "N", "N", "N", "N", "N", "Ti", "Ti", "Ti", "Ti", "Ti", "Ti", "Ti", "Ti", "N", "N", "N", "N", "N", "N", "N", "N", "Ti", "Ti", "Ti", "Ti", "Ti", "Ti", "Ti", "Ti", "N", "N", "N", "N", "N", "N", "N", "N", "Ti", "Ti", "Ti", "Ti", "Ti", "Ti", "Ti", "Ti", "N", "N", "N", "N", "N", "N", "N", "N"], "positions_angstrom": [[-3.297, -9.51, 5.5], [-6.591, -3.804, 5.5], [-4.944, -6.657, 5.5], [-4.944, -0.951, 5.5], [-3.297, -3.804, 5.5], [-3.297, 1.902, 5.5], [-1.65, -0.951, 5.5], [-6.586, -7.608, 5.5], [-4.939, -4.755, 5.5], [-3.292, -7.608, 5.5], [-3.292, -1.902, 5.5], [-1.645, -4.755, 5.5], [-4.939, -10.461, 5.5], [-4.939, 0.951, 5.5], [-4.942, -8.559, 7.255], [-3.294, -5.706, 7.255], [-6.589, -5.706, 7.255], [-1.647, -2.853, 7.255], [-4.942, -2.853, 7.255], [-8.236, -8.559, 7.255], [-3.294, 0.0, 7.255], [-3.294, -9.51, 9.24], [-6.589, -3.804, 9.24], [-4.942, -6.657, 9.24], [-4.942, -0.951, 9.24], [-3.294, -3.804, 9.24], [-3.294, 1.902, 9.24], [-1.647, -0.951, 9.24], [-6.589, -7.608, 9.24], [-4.942, -4.755, 9.24], [-3.294, -7.608, 9.24], [-3.294, -1.902, 9.24], [-1.647, -4.755, 9.24], [-1.647, 0.951, 9.24], [-4.942, 0.951, 9.24], [-4.943, -8.558, 11.148], [-3.294, -5.701, 11.156], [-6.589, -5.701, 11.153], [-1.649, -2.852, 11.164], [-4.942, -2.849, 11.163], [-0.004, -0.001, 11.154], [-3.297, -0.001, 11.158], [-3.283, -9.514, 13.09], [-6.595, -3.808, 13.104], [-4.942, -6.632, 13.086], [-4.951, -0.961, 13.106], [-3.287, -3.785, 13.105], [-3.313, 1.894, 13.087], [-1.645, -0.938, 13.109], [-6.601, -7.599, 13.09], [-4.945, -4.763, 13.104], [-3.276, -7.594, 13.085], [-3.301, -1.915, 13.106], [-1.637, -4.739, 13.104], [-1.648, 0.933, 13.087], [-4.934, 0.96, 13.108], [-4.942, -8.555, 14.89], [-3.273, -5.669, 14.99], [-6.614, -5.736, 15.051], [-1.594, -2.764, 15.024], [-4.992, -2.941, 15.02], [0.02, 0.044, 15.05], [-3.313, -0.032, 14.998], [-6.136, -7.862, 17.685], [-7.596, -10.329, 17.747], [-9.047, -12.834, 17.802], [-10.501, -15.337, 17.741], [-8.668, -6.396, 17.685], [-10.078, -8.896, 17.747], [-6.577, -14.259, 17.801], [-8.02, -16.77, 17.739], [-5.692, -9.88, 16.719], [-7.091, -12.295, 17.557], [-8.536, -14.799, 17.615], [-6.69, -5.9, 17.557], [-8.11, -8.357, 17.556], [-9.56, -10.866, 17.618], [-11.004, -13.367, 17.543], [-4.157, -7.239, 16.719], [-4.22, -7.32, 19.93], [-5.643, -9.786, 19.93], [-7.082, -12.277, 19.817], [-8.538, -14.799, 19.816], [-6.688, -5.888, 19.744], [-8.118, -8.365, 19.746], [-9.564, -10.87, 19.818], [-11.02, -13.39, 19.818], [-6.17, -7.839, 19.799], [-7.606, -10.326, 19.822], [-9.05, -12.835, 19.833], [-10.494, -15.342, 19.819], [-8.634, -6.416, 19.8], [-10.07, -8.903, 19.822], [-6.579, -14.261, 19.833], [-8.029, -16.766, 19.818], [-6.168, -7.839, 21.986], [-7.609, -10.336, 21.986], [-9.05, -12.832, 21.986], [-10.492, -15.329, 21.986], [-8.638, -6.413, 21.986], [-10.08, -8.909, 21.986], [-6.579, -14.259, 21.986], [-8.021, -16.755, 21.986], [-5.653, -9.801, 21.986], [-7.094, -12.297, 21.986], [-8.536, -14.794, 21.986], [-6.682, -5.878, 21.986], [-8.124, -8.374, 21.986], [-9.565, -10.871, 21.986], [-11.006, -13.367, 21.986], [-4.212, -7.304, 21.986], [-4.212, -7.304, 24.098], [-5.653, -9.801, 24.098], [-7.094, -12.297, 24.098], [-8.536, -14.794, 24.098], [-6.682, -5.878, 24.098], [-8.124, -8.374, 24.098], [-9.565, -10.871, 24.098], [-11.006, -13.367, 24.098], [-6.168, -7.839, 24.098], [-7.609, -10.336, 24.098], [-9.05, -12.832, 24.098], [-10.492, -15.329, 24.098], [-8.638, -6.413, 24.098], [-10.08, -8.909, 24.098], [-6.579, -14.259, 24.098], [-8.021, -16.755, 24.098]]}, "structure_relaxed_by_DFT": {"cell_angstrom": [[-4.942, 2.853, 0.0], [-3.294, -11.412, 0.0], [0.0, 0.0, 29.598]], "elements": ["B", "B", "B", "B", "B", "B", "B", "B", "B", "B", "B", "B", "B", "B", "Y", "Y", "Y", "Y", "Y", "Y", "Y", "B", "B", "B", "B", "B", "B", "B", "B", "B", "B", "B", "B", "B", "B", "Y", "Y", "Y", "Y", "Y", "Y", "Y", "B", "B", "B", "B", "B", "B", "B", "B", "B", "B", "B", "B", "B", "B", "Y", "Y", "Y", "Y", "Y", "Y", "Y", "Ti", "Ti", "Ti", "Ti", "Ti", "Ti", "Ti", "Ti", "N", "N", "N", "N", "N", "N", "N", "N", "Ti", "Ti", "Ti", "Ti", "Ti", "Ti", "Ti", "Ti", "N", "N", "N", "N", "N", "N", "N", "N", "Ti", "Ti", "Ti", "Ti", "Ti", "Ti", "Ti", "Ti", "N", "N", "N", "N", "N", "N", "N", "N", "Ti", "Ti", "Ti", "Ti", "Ti", "Ti", "Ti", "Ti", "N", "N", "N", "N", "N", "N", "N", "N"], "positions_angstrom": [[-3.297, -9.51, 5.5], [-6.591, -3.804, 5.5], [-4.944, -6.657, 5.5], [-4.944, -0.951, 5.5], [-3.297, -3.804, 5.5], [-3.297, 1.902, 5.5], [-1.65, -0.951, 5.5], [-6.586, -7.608, 5.5], [-4.939, -4.755, 5.5], [-3.292, -7.608, 5.5], [-3.292, -1.902, 5.5], [-1.645, -4.755, 5.5], [-4.939, -10.461, 5.5], [-4.939, 0.951, 5.5], [-4.942, -8.559, 7.255], [-3.294, -5.706, 7.255], [-6.589, -5.706, 7.255], [-1.647, -2.853, 7.255], [-4.942, -2.853, 7.255], [-8.236, -8.559, 7.255], [-3.294, 0.0, 7.255], [-3.294, -9.51, 9.24], [-6.589, -3.804, 9.24], [-4.942, -6.657, 9.24], [-4.942, -0.951, 9.24], [-3.294, -3.804, 9.24], [-3.294, 1.902, 9.24], [-1.647, -0.951, 9.24], [-6.589, -7.608, 9.24], [-4.942, -4.755, 9.24], [-3.294, -7.608, 9.24], [-3.294, -1.902, 9.24], [-1.647, -4.755, 9.24], [-1.647, 0.951, 9.24], [-4.942, 0.951, 9.24], [-4.942, -8.56, 11.159], [-3.296, -5.708, 11.158], [-6.591, -5.709, 11.165], [-1.646, -2.851, 11.16], [-4.943, -2.855, 11.16], [0.001, 0.002, 11.165], [-3.294, 0.001, 11.158], [-3.305, -9.506, 13.109], [-6.604, -3.817, 13.095], [-4.924, -6.65, 13.11], [-4.949, -0.975, 13.092], [-3.28, -3.787, 13.09], [-3.291, 1.884, 13.112], [-1.645, -0.933, 13.095], [-6.581, -7.614, 13.109], [-4.946, -4.774, 13.094], [-3.298, -7.589, 13.111], [-3.311, -1.92, 13.091], [-1.641, -4.733, 13.091], [-1.666, 0.945, 13.112], [-4.928, 0.963, 13.096], [-4.94, -8.555, 14.971], [-3.234, -5.6, 14.993], [-6.614, -5.749, 15.011], [-1.587, -2.748, 14.999], [-5.005, -2.962, 14.998], [0.02, 0.037, 15.012], [-3.355, -0.104, 14.992], [-6.188, -7.856, 17.675], [-7.629, -10.348, 17.67], [-9.068, -12.85, 17.658], [-10.506, -15.354, 17.669], [-8.653, -6.433, 17.675], [-10.09, -8.927, 17.669], [-6.596, -14.277, 17.657], [-8.046, -16.774, 17.668], [-5.668, -9.816, 17.346], [-7.1, -12.297, 17.471], [-8.544, -14.797, 17.515], [-6.698, -5.892, 17.525], [-8.143, -8.396, 17.526], [-9.591, -10.904, 17.516], [-11.035, -13.405, 17.475], [-4.232, -7.329, 17.354], [-4.23, -7.324, 19.712], [-5.67, -9.817, 19.712], [-7.111, -12.313, 19.706], [-8.553, -14.811, 19.719], [-6.7, -5.897, 19.723], [-8.141, -8.392, 19.723], [-9.583, -10.89, 19.719], [-11.025, -13.388, 19.707], [-6.189, -7.856, 19.744], [-7.629, -10.353, 19.741], [-9.068, -12.851, 19.738], [-10.507, -15.348, 19.741], [-8.653, -6.433, 19.744], [-10.095, -8.929, 19.741], [-6.597, -14.277, 19.737], [-8.04, -16.772, 19.74], [-6.185, -7.858, 21.91], [-7.627, -10.354, 21.91], [-9.068, -12.851, 21.91], [-10.509, -15.347, 21.91], [-8.656, -6.431, 21.91], [-10.098, -8.928, 21.91], [-6.597, -14.277, 21.91], [-8.039, -16.774, 21.91], [-5.671, -9.819, 21.91], [-7.112, -12.316, 21.91], [-8.553, -14.812, 21.91], [-6.7, -5.896, 21.91], [-8.142, -8.393, 21.91], [-9.583, -10.889, 21.91], [-11.024, -13.386, 21.91], [-4.229, -7.323, 21.91], [-4.229, -7.323, 24.023], [-5.671, -9.819, 24.023], [-7.112, -12.316, 24.023], [-8.553, -14.812, 24.023], [-6.7, -5.896, 24.023], [-8.142, -8.393, 24.023], [-9.583, -10.889, 24.023], [-11.024, -13.386, 24.023], [-6.185, -7.858, 24.023], [-7.627, -10.354, 24.023], [-9.068, -12.851, 24.023], [-10.509, -15.347, 24.023], [-8.656, -6.431, 24.023], [-10.098, -8.928, 24.023], [-6.597, -14.277, 24.023], [-8.039, -16.774, 24.023]]}, "notes_on_the_results": {"warnings": ["To fit the cell, the film's area is reduced by over 5%. The metal's surface energy is that strained film's. The comparison with measurements used unstrained ones, so it doesn't test this one.", "The work to part, the contact angle and any cap on the work of adhesion are the strained film's too. A thick film or a drop would shed the strain, and its values would need a less strained cell.", "By PET-MAD's energies of known phases, these two would react, by 0.28 eV an atom. This is their contact before any new phase has grown."]}, "run_times": ["search of a film's placings with PET-MAD (127 atoms): 56 s on 16 vCPUs (Intel Xeon).", "r²SCAN+rVV10 relaxation of a slab, 5 runs (63 to 127 atoms): 58 to 840 s each on 16 vCPUs (Intel Xeon).", "r²SCAN+rVV10 relaxation of a metal's crystal and slab, 2 runs (16 atoms): 40 to 81 s each on 16 vCPUs (AMD EPYC, Intel Xeon)."]}